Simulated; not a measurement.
{"formula": "MnFe4Ru", "space_group": "F-43m", "property": "orbital make-up of the electronic states", "method": {"name": "r²SCAN, with Löwdin's projections of the states", "program": "our DFT code", "known_error": "In our tests on 61 crystals, our DFT code and VASP agreed within 0.05 eV on a centre and 1 point on a share nine times in ten, but another choice of orbitals often changes a share by 10 to 60% of itself, and typically moves a centre by 0.1 eV, or by 0.3 for an early metal's d and 0.7 for a metal's p."}, "notes": ["Our DFT code projects the states on free atoms' orbitals, made orthogonal by Löwdin's method, and our own script averages over energy, so counts and shares are approximate.", "A shell's centre is the mean energy of the middle 80% of its filled states, over all its element's atoms, and its marks are the means around their 10% and 90% points. Its count includes its share of the bonds, so a formally empty shell has one too.", "Energies are from the Fermi level, and states are counted down to −12 eV. A shell may have gaps between its marks, so its centre is a mean and needn't be a level. Weight in a distant band can pull a mark far out, and the centre too.", "Densities of states are of both spins, and are converged to about 5%, except beside narrow peaks and in dips. Those at the Fermi level are averaged over about 0.1 eV, so beside a steep edge they take in its tail.", "The rest of the states lies in shells that aren't named, such as most elements' outer s, or in no orbital, as between the atoms. Most metals' empty p shells aren't projected on, so their neighbours' counts and shares take in part of that weight.", "The remaining notes are on the crystal's structure and ground state.", "r²SCAN puts the magnetic metals Cr, Fe and Co too low in energy beside many of their compounds, so one that has been made can seem unstable, most of all where that element is among its competing phases.", "r²SCAN can give a metal moments that are too large, or that the real one lacks, and can choose the wrong order."], "caution": "The crystal's structure or ground state is in some doubt; see the notes after the results.", "structure": {"cell": {"a": 6.731}, "sites": [["Mn", "4a", 0, 0, 0], ["Fe", "16e", 0.6241, 0.6241, 0.6241], ["Ru", "4c", 0.25, 0.25, 0.25]], "relaxed_in": "r²SCAN", "starting_structure": "a calculated one from the Alexandria database"}, "values": {"filled_shells": {"Mn 3d": {"electrons_per_atom": 5.4, "centre_eV": -3.49, "lower_mark_eV": -4.6, "upper_mark_eV": -1.3}, "Fe 3d": {"electrons_per_atom": 6.8, "centre_eV": -2.61, "lower_mark_eV": -4.7, "upper_mark_eV": -0.7}, "Ru 4d": {"electrons_per_atom": 7.5, "centre_eV": -2.14, "lower_mark_eV": -4.5, "upper_mark_eV": -0.6}}, "states_at_the_fermi_level_per_eV_per_atom": 0.75, "mean_states_per_eV_per_atom_in_ranges_from_the_fermi_level": {"−1.5 to 0 eV": 1.35, "−0.3 to 0 eV": 0.56, "0 to 0.3 eV": 0.74, "0 to 1.5 eV": 0.7}, "shares_at_the_fermi_level_percent": {"Fe 3d": 65, "Ru 4d": 16, "Mn 3d": 7, "the rest": 12}, "states_at_the_fermi_level_per_eV_per_atom_of_its_element": {"Mn 3d": 0.32, "Fe 3d": 0.73, "Ru 4d": 0.74}}, "ground_state": {"method": "r²SCAN", "program": "our DFT code", "energy_above_hull_meV_per_atom": 151, "magnetic_order": "ferrimagnetic", "kind_of_order_is_decided_in_this_method": false}, "notes_on_the_results": {"notes": ["Within 1.5 eV of the Fermi level the density of states, per eV and atom and averaged over about 0.1 eV, is highest (1.96) at −1.25 eV. It stays above half of that from −1.48 to −0.33 eV. Within 1.5 eV of the Fermi level it is lowest (0.32) at +0.40 eV.", "The remaining notes are on the crystal's structure and ground state.", "The magnetic order is undecided, since the lowest states are too close to rank with confidence.", "The ground state leaves out spin–orbit coupling, which is strong on Ru, and can change or remove the moments, and with them the order and any gap."]}, "run_times": {"this_property": ["Our DFT code, r²SCAN single point with density of states (6 atoms, 9×9×9 k-mesh, 17×17×17 k-mesh for the density of states, spin-polarised): 1.9 min on 4 vCPUs (Intel Xeon)."]}}